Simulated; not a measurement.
{"formula": "Ca2RuIr3Ge4", "space_group": "P-4m2", "property": "Mössbauer parameters", "of": {"nucleus": "99Ru"}, "method": {"name": "r²SCAN", "program": "dft", "known_error": "In our tests its isomer shifts missed 11 measured ones by 0.06 mm/s on average, of a range of 1.9."}, "notes": ["The parameters are for atoms at rest. Velocities are for the γ ray of 89.4 keV. The coupling is eQVzz, for the excited level's tabulated quadrupole moment Q of +231 mb (Stone, IAEA, INDC(NDS)-0833, 2021).", "The isomer shift is against Ru metal, from the density at the nucleus by a straight line that is fitted to the measured shifts of 11 sites. Four of those are complex ions, which we calculated in salts of our own choice. We haven't compared this nucleus's calculated couplings with measured ones.", "Spin–orbit coupling is left out, which can move the gradients at and beside Ir. In our tests it moved some heavy elements' by next to nothing, and Bi's in Bi₂Se₃ by over half."], "structure": {"cell": {"a": 4.259, "c": 9.927}, "sites": [["Ca", "2g", 0, 0.5, 0.2444], ["Ru", "1a", 0, 0, 0], ["Ir", "1b", 0.5, 0.5, 0], ["Ir", "2g", 0, 0.5, 0.6275], ["Ge", "1c", 0.5, 0.5, 0.5], ["Ge", "1d", 0, 0, 0.5], ["Ge", "2g", 0, 0.5, 0.8767]], "relaxed_in": "r²SCAN", "starting_structure": "a calculated one from the Alexandria database"}, "values": {"sites": {"Ru": {"isomer_shift_mm_per_s": -0.49, "quadrupole_coupling_mm_per_s": 0.43, "Vzz_1e21_V_per_m2": 5.52, "asymmetry": 0, "Vzz_axis": "along c"}}}, "ground_state": {"method": "r²SCAN", "program": "dft", "energy_above_hull_meV_per_atom": 52, "magnetic_order": "none"}, "notes_on_the_results": {"notes": ["By Löwdin's projections, Ru's d orbitals hold 7.57 electrons, and dxy + dx²−y² − (dxz + dyz)/2 − dz² is −0.33, with z along the axis of Vzz. These counts move charge from anions to cations, so they compare only between sites with like neighbours, and to about 0.03 electron. A positive imbalance makes Vzz more positive, but uneven p orbitals, which aren't counted, often outweigh it."]}, "run_times": {"this_property": ["r²SCAN single point with electric field gradients (10 atoms, 2,250 k-points): 26 s on 16 vCPUs (AMD EPYC).", "r²SCAN single point with electric field gradients (10 atoms, 1,024 k-points): 55 s on 4 vCPUs (AMD EPYC).", "r²SCAN single point (10 atoms, 486 k-points): 41 s on 4 vCPUs (AMD EPYC).", "Together these used 13 vCPU-minutes."]}}